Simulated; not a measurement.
{"formula": "Pb4AlSb3O13", "space_group": "R3m", "property": "Bader charges", "method": {"name": "r²SCAN, with Bader's analysis of the density", "program": "our DFT code", "known_error": "In our tests on over 100 crystals, our DFT code's and VASP's mean charges of an element differed by 0.01 e in the median, and by about 0.3 e at most, in perchlorates, where our DFT code's match a calculation with all the electrons."}, "notes": ["Sites are numbered by element in the order of the structure's list, and are given only where an element's atoms differ by 0.05 e or more.", "A Bader charge is not an oxidation state: in a salt it's usually smaller, and in an alloy it also counts how the atoms share the space.", "Our own script averages the atoms' charges, and gives any maximum of the density on a bond between two like atoms of a non-metal or metalloid to those atoms.", "The values leave out spin–orbit coupling.", "The remaining notes are on the crystal's structure and ground state.", "The gap in r²SCAN is typically 20 to 30% too narrow, by our tests.", "With spin–orbit coupling a gap in r²SCAN is usually too narrow, so it needn't be nearer the real one than the gap without."], "values": {"mean_charges_e": {"Pb": 1.39, "Al": 2.6, "Sb": 3.1, "O": -1.34}, "charges_of_unlike_sites_e": {"O1": -1.2, "O2": -1.39, "O3": -1.32, "O4": -1.33, "O5": -1.38}, "mean_basin_volumes_Å3": {"Pb": 20.6, "Al": 3.5, "Sb": 8.9, "O": 13.1}}, "structure": {"cell": {"a": 7.414, "c": 17.836}, "sites": [["Pb", "3a", 0, 0, 0], ["Pb", "9b", 0.1634, 0.8366, 0.8366], ["Al", "3a", 0, 0, 0.5015], ["Sb", "9b", 0.1662, 0.8338, 0.3359], ["O", "3a", 0, 0, 0.1271], ["O", "9b", 0.1265, 0.8735, 0.4416], ["O", "9b", 0.1323, 0.8677, 0.694], ["O", "9b", 0.203, 0.797, 0.9786], ["O", "9b", 0.2048, 0.7952, 0.2293]], "relaxed_in": "r²SCAN", "starting_structure": "a calculated one from the Materials Project"}, "ground_state": {"method": "r²SCAN", "program": "our DFT code", "energy_above_hull_meV_per_atom": 0, "magnetic_order": "none"}, "run_times": {"this_property": ["Our DFT code, r²SCAN single point with Bader charges (21 atoms, 5×5×5 k-mesh): 50 s on 4 vCPUs (Intel Xeon)."]}}